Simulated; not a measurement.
{"formula": "Cs3ScPo3", "space_group": "C2/m", "property": "relaxed structure and formation energy", "method": {"name": "r²SCAN+rVV10", "program": "our DFT code", "known_error": "On compounds with a large volume per atom in our tests, it missed measured formation enthalpies by 0.06 eV per atom and volumes by 1.7% on average."}, "notes": ["A learned potential took the relaxation's first steps, and DFT finished it. No distortion of lower symmetry was looked for, except any that an order of spins or orbitals brings, so the crystal may be unstable against one.", "The values with spin–orbit coupling rest on a further run, with no atom moved. All the others leave it out. In our tests on six compounds, our DFT code and VASP differed by 0.01 eV per atom on average in the coupling's effect on the formation energy.", "The hull is built from a list of measured and predicted phases of these elements, in the same method. Most of those were relaxed by a learned potential and then loosely by DFT, which in a few left the potential's cell as it was.", "In our tests the cohesive energies of 22 transition metals missed by 0.4 eV per atom on average, and a compound carries its elements' errors in proportion.", "Without spin–orbit coupling, which lowers free atoms of Tl, Pb, Bi and Po, the cohesive energy is too high.", "The density takes Po's mass number as 209.", "A label such as Cs1 counts that element's sites, in the structure's order.", "Our list of phases has no other structure of this formula, so none was compared.", "Nearly all the compounds of Po from which the hull is built are copies of like elements' compounds, so a missing competing phase is likelier than usual.", "Polonium has no stable isotope, so this crystal is radioactive.", "Without spin–orbit coupling, the gap in r²SCAN+rVV10 of a compound of Pb, Bi or Po can be far wider than the real one, as it is in PbTe and Bi₂Te₃.", "With spin–orbit coupling a gap in r²SCAN+rVV10 is usually too narrow, so it needn't be nearer the real one than the gap without."], "structure": {"cell": {"a": 10.311, "b": 14.992, "c": 9.547, "beta": 102.89}, "sites": [["Cs", "4g", 0, 0.1662, 0], ["Cs", "4h", 0, 0.2628, 0.5], ["Cs", "4i", 0.3899, 0, 0.1364], ["Sc", "4i", 0.1616, 0, 0.6492], ["Po", "4i", 0.1178, 0, 0.3384], ["Po", "8j", 0.2086, 0.3473, 0.2168]], "relaxed_in": "r²SCAN+rVV10", "before_relaxation": {"source": "a guess, made by putting other elements into another crystal's structure, with its cell estimated from like compounds, by learned potentials and a fit to DFT's volumes", "space_group": "C2/m", "cell": {"a": 10.421, "b": 15.815, "c": 9.336, "beta": 102.73}, "sites": [["Cs", "4g", 0, 0.1731, 0], ["Cs", "4h", 0, 0.2454, 0.5], ["Cs", "4i", 0.39, 0, 0.1418], ["Sc", "4i", 0.1665, 0, 0.6448], ["Po", "4i", 0.1042, 0, 0.3259], ["Po", "8j", 0.2026, 0.3551, 0.2189]]}}, "values": {"formation_energy_eV_per_atom": -1.189, "energy_above_hull_meV_per_atom": 0, "cohesive_energy_eV_per_atom": 3.17, "band_gap_eV": 1.88, "gap_is_direct": true, "least_direct_gap_eV": 1.88, "density_g_per_cm3": 4.94, "volume_Å3_per_atom": 51.38, "magnetic_order": "none", "formation_energy_with_spin_orbit_eV_per_atom": -1.109, "band_gap_with_spin_orbit_eV": 1.52, "least_direct_gap_with_spin_orbit_eV": 1.52, "dimensions_of_bonding": 3, "is_polar": false, "nearest_neighbours_Å": {"Sc–Po": 2.81, "Cs–Po": 3.74}, "neighbours": {"Cs1": "6 Po (2 at 3.78, 2 at 4.02 and 2 at 4.05 Å) and 2 Cs at 4.66 Å", "Cs2": "6 Po (2 at 3.93, 2 at 4.02 and 2 at 4.50 Å), 2 Sc at 4.39 Å and 4 Cs (2 at 4.92 and 2 at 4.99 Å)", "Cs3": "5 Po (1 at 3.74, 2 at 3.94 and 2 at 4.01 Å), 5 Cs (1 at 3.82, 2 at 4.66 and 2 at 4.92 Å) and 2 Sc at 4.62 and 4.72 Å", "Sc": "4 Po (2 at 2.81, 1 at 2.90 and 1 at 2.91 Å) [tetrahedron, angles 96 to 115°]", "Po1": "2 Sc at 2.90 and 2.91 Å (84° apart), 5 Cs (1 at 3.74, 2 at 4.05 and 2 at 4.50 Å) and 1 Po at 4.33 Å", "Po2": "1 Sc at 2.81 Å and 6 Cs at 3.78 to 4.02 Å"}, "shortest_distances_of_other_pairs_Å": {"Sc–Sc": 3.87}, "lowest_mixture_of_other_formulas": [{"formula": "CsScPo2", "space_group": "P6_3/mmc", "share_of_atoms": 0.571, "formation_energy_eV_per_atom": -1.216, "structure_is_by_analogy": true}, {"formula": "Cs2Po", "space_group": "P6_3/mmc", "share_of_atoms": 0.429, "formation_energy_eV_per_atom": -1.135, "structure_is_by_analogy": true}], "energy_above_that_mixture_meV_per_atom": -8}, "notes_on_the_results": {"notes": ["The formation energy is relative to bcc Cs, hcp Sc (ferromagnetic in r²SCAN+rVV10, unlike the real metal; the moments lower that metal by about 40 meV per Sc atom) and simple cubic Po.", "No moments survive from a start with parallel spins.", "The band gap is direct, at the zone-boundary point k = (0, 1, 0). Here k is in the reciprocal axes of the conventional cell."]}, "run_times": {"relaxation_and_ground_state": ["The learned potential PET-MAD, first guess at the structure, which DFT may not use (14 atoms): 10 s on 4 vCPUs (AMD EPYC).", "Our DFT code, r²SCAN+rVV10 single point (14 atoms, 18 k-points, spin-polarised): 70 s on 16 vCPUs (Intel Xeon).", "Our DFT code, r²SCAN+rVV10 single point (14 atoms, 8 k-points): 40 s on 4 vCPUs (Intel Xeon).", "Our DFT code, r²SCAN+rVV10 relaxation, unconverged (14 atoms, 18 k-points, 31 steps): 12 min on 16 vCPUs (Intel Xeon).", "Our DFT code, r²SCAN+rVV10 relaxation, 2 runs (14 atoms, 2 steps): 48 s (18 k-points) and 69 s (63 k-points) on 16 vCPUs (Intel Xeon).", "Our DFT code, r²SCAN+rVV10 single point with band energies, 3 runs (14 atoms, 18 k-points): from 29 s (bands at 11 k-points) to 41 s (bands at 29 k-points) on 16 vCPUs (Intel Xeon), summing to 1.7 min.", "Our DFT code, r²SCAN+rVV10+SOC single point with band energies, 2 runs (14 atoms, 8 k-points): 2.5 min (bands at 8 k-points) and 30 min (with a search for the band edges over many further k-points) on 16 vCPUs (Intel Xeon).", "Together these used 13 vCPU-hours."]}}